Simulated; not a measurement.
{"formula": "Sr2MnPd3Sb4", "space_group": "P-4m2", "property": "band gap", "method": {"name": "HSE06, without phonons or spin–orbit coupling", "program": "dft", "known_error": "In our tests HSE06 closed several narrow gaps, of up to 0.3 eV, and an optical one of 0.75 eV. A zero can also be false where the real crystal has a lower symmetry."}, "notes": ["The run keeps the crystal's symmetry, so it could miss a gap that needs orbitals or charges to order.", "The remaining notes are on the crystal's structure and ground state.", "r²SCAN can give a metal moments that are too large, or that the real one lacks, and can choose the wrong order."], "caution": "The crystal's structure or ground state is in some doubt; see the notes after the results.", "values": {"band_gap_eV": 0.0}, "structure": {"cell": {"a": 4.619, "c": 11.14}, "sites": [["Sr", "2g", 0, 0.5, 0.2496], ["Mn", "1a", 0, 0, 0], ["Pd", "1b", 0.5, 0.5, 0], ["Pd", "2g", 0, 0.5, 0.6265], ["Sb", "1c", 0.5, 0.5, 0.5], ["Sb", "1d", 0, 0, 0.5], ["Sb", "2g", 0, 0.5, 0.8669]], "relaxed_in": "r²SCAN", "starting_structure": "a calculated one from the Alexandria database"}, "ground_state": {"method": "r²SCAN", "program": "dft", "energy_above_hull_meV_per_atom": 4, "band_gap_eV": 0.0, "band_gap_with_spin_orbit_eV": 0.0, "magnetic_order": "antiferromagnetic", "kind_of_order_is_decided_in_this_method": false}, "notes_on_the_results": {"notes": ["The remaining notes are on the crystal's structure and ground state.", "The magnetic order is undecided, since the lowest states are too close to rank with confidence."]}, "run_times": {"this_property": ["HSE06 single point with band energies (20 atoms, 36 k-points, bands at 5 k-points, spin-polarised): 94 s on 32 vCPUs (AMD EPYC).", "HSE06 single point (20 atoms, 36 k-points, spin-polarised): 72 s on 16 vCPUs (AMD EPYC).", "Together these used 69 vCPU-minutes."]}}